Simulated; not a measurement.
{"material": "Ni5Ga3", "structure_type": "space group Cmmm", "space_group": "Cmmm (65)", "method": "Plane-wave PAW DFT, on a perfect, fully ordered crystal. r²SCAN, PBEsol and RPBE each relaxed it at 0 K within its space group, and searched its primitive cell for a lower electronic or magnetic state. Each keeps its own lattice. The main method is r²SCAN, whose lattice and moments any further method takes, with no such search. Spin–orbit coupling is left out unless it's named. Each film or square line is a flawless single crystal at 295 K, with the bulk's bands, and with walls that are assumed to scatter every electron diffusely. Grain boundaries, liners, surface states and confinement are left out, so the narrowest widths only show that model's limit. It's solved in the relaxation-time approximation, in which each state takes the transport time of the nearest patch of the Fermi surface in the bulk's full Boltzmann solution for scattering by phonons. A mean is over 192 evenly spread orientations, as for long grains in series.", "lab_check": "This model passed its lab check on elemental metals' films. With diffuse faces the main method differed from 16 measured rises in resistivity of thin single-crystal films, of 6 elemental metals and nearly all from one laboratory, by 39% on average (12 too low), where our limit for passing is 50%, and gave about half of the one magnet's. It differed from 12 less certain values by a factor of 1.5 on average. An earlier study of this model missed a stricter limit on more films. Lines are unchecked. No compound has a firm check.", "conventional_cell_by_method": {"r²SCAN": {"a_A": 6.6791, "b_A": 7.4411, "c_A": 3.6999}, "PBEsol": {"a_A": 6.6695, "b_A": 7.4281, "c_A": 3.6923}, "RPBE": {"a_A": 6.8328, "b_A": 7.624, "c_A": 3.7855}}, "primitive_cell_in_r²SCAN": {"vectors_A": [[3.3396, -3.7205, 0.0], [3.3396, 3.7205, 0.0], [0.0, 0.0, 3.6999]], "fractional_sites": [["Ni", 0.0, 0.0, 0.0], ["Ni", 0.0, 0.5, 0.0], ["Ni", 0.5, 0.0, 0.0], ["Ni", 0.2749, 0.2749, 0.5], ["Ni", 0.7251, 0.7251, 0.5], ["Ga", 0.5, 0.5, 0.0], ["Ga", 0.781, 0.219, 0.5], ["Ga", 0.219, 0.781, 0.5]]}, "largest_difference_from_a_fuller_solution_on_the_Cartesian_axes_at_5_to_20_nm_percent": {"r²SCAN": 0.4, "PBEsol": 0.6, "RPBE": 0.5}, "widths_nm": [2, 3, 4, 5, 7, 10, 15, 20, 30, 50], "mean_resistivity_uohm_cm": {"r²SCAN": {"bulk": 13.6, "film": [42.8, 34.1, 29.5, 26.5, 23.0, 20.2, 18.0, 16.8, 15.7, 14.8], "line": [79.6, 58.0, 47.0, 40.4, 32.7, 26.8, 22.3, 20.0, 17.7, 16.0]}, "PBEsol": {"bulk": 13.5, "film": [42.3, 33.7, 29.2, 26.3, 22.8, 20.1, 17.8, 16.7, 15.6, 14.7], "line": [78.4, 57.2, 46.4, 39.9, 32.3, 26.6, 22.1, 19.8, 17.6, 15.9]}, "RPBE": {"bulk": 16.4, "film": [47.0, 37.8, 32.9, 29.8, 26.1, 23.2, 20.8, 19.7, 18.5, 17.6], "line": [84.2, 62.0, 50.7, 43.9, 35.9, 29.9, 25.2, 22.9, 20.6, 18.8]}}, "least_and_most_of_the_orientations_tried_in_r²SCAN_uohm_cm": {"film": {"5 nm": [21.0, 37.4], "10 nm": [16.9, 27.6], "20 nm": [14.3, 22.0]}, "line": {"5 nm": [32.5, 55.0], "10 nm": [22.4, 35.5], "20 nm": [17.0, 25.7]}}, "by_top_face_in_r²SCAN_uohm_cm": {"(001), with the current along [110]": {"film": {"5 nm": 27.7, "10 nm": 21.0, "20 nm": 17.4}, "line": {"5 nm": 39.0, "10 nm": 26.4, "20 nm": 20.1}}, "(001), with the current at right angles to [110]": {"film": {"5 nm": 26.9, "10 nm": 20.3, "20 nm": 16.8}, "line": {"5 nm": 36.1, "10 nm": 24.8, "20 nm": 19.0}}, "(100), with the current along [001]": {"film": {"5 nm": 25.8, "10 nm": 19.7, "20 nm": 16.2}, "line": {"5 nm": 34.2, "10 nm": 23.9, "20 nm": 18.3}}, "(100), with the current at right angles to [001]": {"film": {"5 nm": 37.4, "10 nm": 27.6, "20 nm": 22.0}, "line": {"5 nm": 54.9, "10 nm": 35.4, "20 nm": 25.6}}, "(010), with the current along [001]": {"film": {"5 nm": 21.0, "10 nm": 17.2, "20 nm": 15.1}, "line": {"5 nm": 34.2, "10 nm": 23.8, "20 nm": 18.3}}, "(010), with the current at right angles to [001]": {"film": {"5 nm": 22.1, "10 nm": 17.2, "20 nm": 14.3}, "line": {"5 nm": 36.1, "10 nm": 23.7, "20 nm": 17.3}}, "(110), with the current along [001]": {"film": {"5 nm": 24.4, "10 nm": 18.8, "20 nm": 15.8}, "line": {"5 nm": 34.5, "10 nm": 24.0, "20 nm": 18.4}}, "(110), with the current at right angles to [001]": {"film": {"5 nm": 25.5, "10 nm": 19.9, "20 nm": 16.9}, "line": {"5 nm": 38.9, "10 nm": 26.4, "20 nm": 20.1}}, "(101), with the current along [010]": {"film": {"5 nm": 32.6, "10 nm": 24.8, "20 nm": 20.5}, "line": {"5 nm": 55.0, "10 nm": 35.5, "20 nm": 25.7}}, "(101), with the current at right angles to [010]": {"film": {"5 nm": 21.7, "10 nm": 16.9, "20 nm": 14.3}, "line": {"5 nm": 32.5, "10 nm": 22.4, "20 nm": 17.0}}, "(011), with the current along [100]": {"film": {"5 nm": 23.4, "10 nm": 17.5, "20 nm": 14.3}, "line": {"5 nm": 36.3, "10 nm": 23.8, "20 nm": 17.4}}, "(011), with the current at right angles to [100]": {"film": {"5 nm": 30.1, "10 nm": 23.2, "20 nm": 19.4}, "line": {"5 nm": 51.4, "10 nm": 33.6, "20 nm": 24.4}}, "(111), with the current along [1-10]": {"film": {"5 nm": 26.2, "10 nm": 20.3, "20 nm": 17.2}, "line": {"5 nm": 38.9, "10 nm": 26.3, "20 nm": 20.0}}, "(111), with the current at right angles to [1-10]": {"film": {"5 nm": 27.0, "10 nm": 20.5, "20 nm": 16.9}, "line": {"5 nm": 39.7, "10 nm": 26.3, "20 nm": 19.5}}}, "mean_resistivity_of_a_10_nm_line": {"range_across_methods_as_percent_of_their_mean": 12.0, "over_copper's_in_the_same_functional": {"r²SCAN": 3.3, "PBEsol": 3.31, "RPBE": 3.45}}, "mean_resistivity_of_a_5_nm_line": {"range_across_methods_as_percent_of_their_mean": 9.6, "over_copper's_in_the_same_functional": {"r²SCAN": 2.78, "PBEsol": 2.78, "RPBE": 2.84}}, "run_times": ["r²SCAN relaxation of the crystal, with a search for lower electronic states, in the DFT code (8 atoms): 156 s on 32 vCPUs (AMD EPYC 9755).", "PBEsol relaxation of the crystal, with a search for lower electronic states, in the DFT code (8 atoms): 87 s on 32 vCPUs (Intel Xeon).", "RPBE relaxation of the crystal, with a search for lower electronic states, in the DFT code (8 atoms): 96 s on 32 vCPUs (Intel Xeon).", "r²SCAN phonons and phonon-limited resistivity, in the DFT code (8 atoms): 190 s on one H100.", "PBEsol phonons and phonon-limited resistivity, in the DFT code (8 atoms): 115 s on one H100.", "RPBE phonons and phonon-limited resistivity, in the DFT code (8 atoms): 147 s on one H100."]}